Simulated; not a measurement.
{"material": "P-3m1 Ta₂C(0001) on P4/mmm MnPd(110)", "family": "joints between two conductors", "design": {"substrate": "MnPd", "film": "Ta2C", "fit": 1}, "method": "One abrupt interface between two stoichiometric slabs in vacuum, at 0 K, with the film strained to the substrate. Indices are on the axes of each space group's standard setting. Each crystal was relaxed beforehand in r²SCAN+rVV10 in VASP. The learned potential PET-MAD ranked its faces and endings, and with D3 chose the arrangement, and but for magnetic metals and some other magnets set the film's thinning and inner displacements and each slab's far face, which DFT holds as they are. r²SCAN+rVV10 in our DFT code (PAW, 480 eV, dipole correction) relaxed up to 6 Å on each side of the interface, and the same atoms of each slab alone, for up to three pairs of endings. The values are those of the pair with the highest work of separation less the cost of its two cuts, which is the potential's less what the bare slabs gain in DFT.", "check_against_measurements": {"summary": "The works were compared with published values for 30 pairs. The 6 pairs of solid elements, whose values rest on estimated surface energies, were 0.27 J/m² off (root mean square), but the 24 of a metal on a carbide, nitride or boride, mostly measured as liquid drops and then raised by 28% (the median by which the solid metals' calculated surface energies exceed their liquids' measured surface tensions), were 1.3 J/m² too high on average, and their differences hardly beat predicting none (1.15 against 1.26 J/m²). The work functions of 41 faces, nearly all of elements, were 0.31 eV off, and 0.11 eV too low on average. Works between other compounds, and the distance, are unchecked. About a fifth of the library was added after this comparison: most of its magnets, ordered alloys and semimetals, every crystal of over 24 atoms, and those with Pr, Nd or a noble gas.", "properties": {"work of separation": {"bar": "missed, with an error in a change of 1.18 J/m², against a bar of 0.45 and 1.44 for predicting no change", "least_change_taken_as_resolved": "1.45 J/m²"}, "contact potential": {"bar": "missed, with an error in a change of 0.41 eV, against a bar of 0.30 and 0.82 for predicting no change", "least_change_taken_as_resolved": "0.45 eV"}}}, "warnings": ["r²SCAN often makes a magnetic metal's moments too large, as it may MnPd's.", "Nothing tests how far the two crystals would react in time, or whether this interface could be grown. Other faces, endings or oxygen contents can give very different values."], "substrate": {"formula": "MnPd", "space_group": "P4/mmm", "lattice_lengths_A": [2.842, 2.842, 3.6], "face": "(110)", "cells_in_the_ending": 1, "outer_planes_before_relaxing": "MnPd, MnPd at 2.0 Å", "on_the_relaxed_bare_face": "each element's outermost atom lies at a depth of 0.0 Å for Mn and 0.1 Å for Pd", "bare_work_function_eV": 4.21}, "film": {"formula": "Ta2C", "space_group": "P-3m1", "lattice_lengths_A": [3.103, 3.103, 4.935], "face": "(0001)", "cells_in_the_ending": 1, "outer_planes_before_relaxing": "Ta, C at 1.3 Å, Ta at 2.5 Å", "on_the_relaxed_bare_face": "each element's outermost atom lies at a depth of 0.0 Å for Ta and 1.2 Å for C", "note": "The lattice lengths are the unstrained crystal's, and the bare levels the strained film's.", "bare_work_function_eV": 5.05}, "fit": "7 cells of Ta₂C(0001) on 4 of MnPd(110), with [1-540] along [1-10], in 57.9 Å² and 111 atoms; the film is strained by +1.3% and −2.1% in the plane and +0.4% along its normal", "values": {"work_of_separation_J_per_m2": 4.52, "shortest_distance_across_A": 2.68, "contact_potential_eV": 0.84}, "standard_errors": {}, "definitions": {"work_of_separation_J_per_m2": "The energy to part the interface into two relaxed slabs, with the film still strained.", "shortest_distance_across_A": "The shortest distance between an atom of the substrate and one of the film.", "contact_potential_eV": "The film's work function less the substrate's, on the bare faces that join."}, "search": ["the learned potential PET-MAD, with D3's dispersion, relaxed 32 placings, and has a work of separation of 5.83 J/m² for this one", "MnPd ends, before relaxing and in one cell of its face, in MnPd, MnPd at 2.0 Å", "Ta₂C ends, before relaxing and in one cell of its face, in Ta, C at 1.3 Å, Ta at 2.5 Å", "MnPd's (110) is (100) on the fcc-like axes that are often used for it", "the potential has no spin, and was given V in place of Mn", "in the search, magnetic MnPd kept its bulk's structure throughout"], "other_endings": [], "bonding": "shortest distance across 2.68 Å (Ta–Pd, the film's atom first); contacts within 1.17 times their covalent radii and 0.7 Å of both atoms' shortest: Ta–Pd 20.7 per nm² at 2.68–3.28 Å, Ta–Mn 17.3 per nm² at 2.74–3.10 Å", "magnetism": ["bulk MnPd is antiferromagnetic, with 4.1 µB on Mn, which came lowest from 6 collinear starts in VASP's r²SCAN before it was relaxed, by 89 meV for each magnetic atom; longer and non-collinear orders weren't tried, and the real crystal's may differ", "in our DFT code's spheres, which differ from VASP's, its magnetic atoms nearest the interface have 3.9 to 4.0 µB on Mn, against 4.3 µB on Mn at the bare face; inside the slab they have 4.1 µB on Mn", "MnPd's cells are counted as magnetic ones, and its slab's moments needn't cancel", "with spins started as in the bulk, the joined cell has −5.0 µB, and its parts 0.0"], "moments_of_the_structures_atoms_bohr_magnetons": [-0.07, -4.31, 4.11, -0.02, -0.0, -4.09, 4.08, -0.0, 0.01, -4.07, 3.93, 0.07, -0.07, -4.31, 4.11, -0.02, -0.0, -4.1, 4.08, 0.0, 0.02, -4.05, 3.94, 0.08, -0.07, -4.31, 4.11, -0.02, -0.0, -4.09, 4.09, 0.0, 0.02, -4.06, 3.93, 0.07, -0.07, -4.31, 4.11, -0.02, -0.0, -4.09, 4.07, -0.0, 0.03, -4.07, 3.96, 0.07, -0.1, 0.0, 0.01, -0.01, 0.0, -0.0, 0.0, -0.0, -0.05, -0.1, 0.0, 0.01, -0.01, 0.0, -0.0, -0.0, 0.01, -0.05, -0.1, 0.0, 0.01, -0.0, 0.0, -0.0, 0.0, 0.0, -0.06, -0.1, 0.0, 0.01, -0.01, 0.0, -0.0, -0.0, 0.01, -0.04, -0.1, 0.0, 0.01, -0.01, 0.0, 0.0, -0.0, 0.0, -0.04, -0.1, 0.0, 0.01, -0.01, 0.0, -0.0, -0.01, 0.01, -0.06, -0.1, 0.0, 0.01, -0.01, 0.0, -0.0, 0.0, -0.0, -0.04], "structure": {"cell_A": [[0.0, 8.037, 0.0], [-7.199, -4.019, 0.0], [0.0, 0.0, 38.4]], "symbols": "Pd Mn Mn Pd Pd Mn Mn Pd Pd Mn Mn Pd Pd Mn Mn Pd Pd Mn Mn Pd Pd Mn Mn Pd Pd Mn Mn Pd Pd Mn Mn Pd Pd Mn Mn Pd Pd Mn Mn Pd Pd Mn Mn Pd Pd Mn Mn Pd Ta C Ta Ta C Ta Ta C Ta Ta C Ta Ta C Ta Ta C Ta Ta C Ta Ta C Ta Ta C Ta Ta C Ta Ta C Ta Ta C Ta Ta C Ta Ta C Ta Ta C Ta Ta C Ta Ta C Ta Ta C Ta Ta C Ta Ta C Ta Ta C Ta", "substrate_atoms": 48, "positions_from_the_learned_potential_A": [[-1.8, 0.0, 6.86], [-3.6, 2.01, 6.86], [-3.6, 0.0, 8.87], [-1.8, 2.01, 8.87], [-1.8, 0.0, 10.88], [-3.6, 2.01, 10.88], [-3.6, 0.0, 12.89], [-1.8, 2.01, 12.89], [-1.8, 0.0, 14.9], [-3.6, 2.01, 14.9], [-3.6, 0.0, 16.91], [-1.8, 2.01, 16.91], [-1.8, 4.02, 6.86], [-3.6, -2.01, 6.86], [-3.6, 4.02, 8.87], [-1.8, 6.03, 8.87], [-1.8, 4.02, 10.88], [-3.6, -2.01, 10.88], [-3.6, 4.02, 12.89], [-1.8, 6.03, 12.89], [-1.8, 4.02, 14.9], [-3.6, -2.01, 14.9], [-3.6, 4.02, 16.91], [-1.8, 6.03, 16.91], [-5.4, 4.02, 6.86], [0.0, 2.01, 6.86], [0.0, 0.0, 8.87], [-5.4, -2.01, 8.87], [-5.4, 4.02, 10.88], [0.0, 2.01, 10.88], [0.0, 0.0, 12.89], [-5.4, -2.01, 12.89], [-5.4, 4.02, 14.9], [0.0, 2.01, 14.9], [0.0, 0.0, 16.91], [-5.4, -2.01, 16.91], [-5.4, 0.0, 6.86], [0.0, 6.03, 6.86], [0.0, 4.02, 8.87], [-5.4, 2.01, 8.87], [-5.4, 0.0, 10.88], [0.0, 6.03, 10.88], [0.0, 4.02, 12.89], [-5.4, 2.01, 12.89], [-5.4, 0.0, 14.9], [0.0, 6.03, 14.9], [0.0, 4.02, 16.91], [-5.4, 2.01, 16.91], [-2.25, 0.86, 31.54], [-1.91, 2.58, 30.26], [-0.54, 1.44, 29.01], [-2.24, 0.88, 26.59], [-1.9, 2.61, 25.33], [-0.53, 1.46, 24.08], [-2.22, 0.92, 21.66], [-1.89, 2.62, 20.38], [-0.44, 1.5, 19.15], [-4.31, -1.43, 31.54], [-3.97, 0.29, 30.26], [-2.59, -0.86, 29.01], [-4.3, -1.41, 26.59], [-3.96, 0.31, 25.33], [-2.58, -0.84, 24.08], [-4.29, -1.38, 21.66], [-3.93, 0.34, 20.43], [-2.54, -0.79, 19.2], [-1.22, 6.03, 31.54], [-0.88, -0.29, 30.26], [-6.71, 2.59, 29.01], [-1.21, 6.05, 26.59], [-0.87, -0.26, 25.33], [-6.7, 2.61, 24.08], [-1.21, 6.07, 21.66], [-0.84, -0.22, 20.42], [-6.74, 2.61, 19.15], [-6.37, 4.31, 31.54], [-6.02, -2.01, 30.26], [-4.65, 4.88, 29.01], [-6.36, 4.33, 26.59], [-6.01, -1.99, 25.33], [-4.64, 4.9, 24.08], [-6.34, 4.35, 21.66], [-5.98, -1.95, 20.41], [-4.62, 4.91, 19.18], [-3.28, 3.73, 31.54], [-2.94, 5.45, 30.26], [-1.56, 4.31, 29.01], [-3.27, 3.75, 26.59], [-2.93, 5.48, 25.33], [-1.56, 4.33, 24.08], [-3.26, 3.77, 21.64], [-2.92, 5.5, 20.4], [-1.57, 4.32, 19.11], [-0.2, 3.16, 31.54], [-7.05, 0.86, 30.26], [-5.68, -0.28, 29.01], [-0.18, 3.18, 26.59], [-7.04, 0.88, 25.33], [-5.67, -0.26, 24.08], [-0.17, 3.2, 21.64], [-7.05, 0.89, 20.41], [-5.62, -0.2, 19.12], [-5.34, 1.44, 31.54], [-5.0, 3.16, 30.26], [-3.62, 2.01, 29.01], [-5.33, 1.46, 26.59], [-4.98, 3.18, 25.33], [-3.61, 2.03, 24.08], [-5.32, 1.48, 21.65], [-4.98, 3.19, 20.39], [-3.6, 2.04, 19.12]], "relaxed_positions_A": [[-1.8, 0.0, 6.86], [-3.6, 2.01, 6.86], [-3.6, 0.0, 8.87], [-1.8, 2.01, 8.87], [-1.8, 0.0, 10.88], [-3.6, 2.01, 10.88], [-3.6, 0.0, 12.89], [-1.8, 2.0, 12.88], [-1.81, 0.01, 14.89], [-3.6, 2.01, 14.89], [-3.67, -0.01, 16.87], [-1.83, 1.98, 16.94], [-1.8, 4.02, 6.86], [-3.6, -2.01, 6.86], [-3.6, 4.02, 8.87], [-1.8, 6.03, 8.87], [-1.8, 4.02, 10.88], [-3.6, -2.01, 10.88], [-3.6, 4.02, 12.89], [-1.8, 6.03, 12.89], [-1.79, 4.01, 14.86], [-3.6, -2.01, 14.94], [-3.52, 3.99, 16.89], [-1.78, 6.03, 16.93], [-5.4, 4.02, 6.86], [0.0, 2.01, 6.86], [0.0, 0.0, 8.87], [-5.4, -2.01, 8.87], [-5.4, 4.02, 10.88], [0.0, 2.01, 10.88], [0.0, -0.0, 12.9], [-5.39, -2.02, 12.89], [-5.39, 4.01, 14.9], [-0.0, 2.01, 14.91], [0.02, 0.01, 16.88], [-5.42, -2.01, 16.91], [-5.4, 0.0, 6.86], [0.0, 6.03, 6.86], [0.0, 4.02, 8.87], [-5.4, 2.01, 8.87], [-5.4, 0.0, 10.88], [0.0, 6.03, 10.88], [-0.0, 4.02, 12.88], [-5.4, 2.02, 12.88], [-5.41, 0.01, 14.85], [-0.0, 6.03, 14.92], [-0.0, 4.0, 16.88], [-5.38, 2.0, 16.94], [-2.26, 0.86, 31.61], [-1.92, 2.58, 30.33], [-0.54, 1.43, 29.08], [-2.25, 0.88, 26.66], [-1.91, 2.6, 25.4], [-0.53, 1.45, 24.14], [-2.23, 0.92, 21.72], [-1.89, 2.63, 20.46], [-0.47, 1.51, 19.22], [-4.32, -1.44, 31.61], [-3.97, 0.28, 30.33], [-2.6, -0.87, 29.08], [-4.31, -1.42, 26.66], [-3.96, 0.3, 25.4], [-2.59, -0.85, 24.14], [-4.29, -1.38, 21.7], [-3.93, 0.35, 20.49], [-2.52, -0.77, 19.23], [-1.23, 6.02, 31.61], [-0.89, -0.3, 30.33], [-6.71, 2.58, 29.08], [-1.22, 6.04, 26.66], [-0.88, -0.27, 25.4], [-6.7, 2.6, 24.14], [-1.21, 6.07, 21.7], [-0.84, -0.22, 20.47], [-6.7, 2.6, 19.22], [-6.37, 4.3, 31.61], [-6.03, -2.02, 30.33], [-4.66, 4.87, 29.08], [-6.36, 4.32, 26.66], [-6.02, -1.99, 25.4], [-4.65, 4.9, 24.14], [-6.35, 4.35, 21.71], [-5.98, -1.94, 20.47], [-4.64, 4.93, 19.22], [-3.29, 3.73, 31.61], [-2.94, 5.45, 30.33], [-1.57, 4.3, 29.08], [-3.28, 3.75, 26.66], [-2.93, 5.47, 25.4], [-1.56, 4.32, 24.14], [-3.26, 3.78, 21.7], [-2.92, 5.52, 20.44], [-1.56, 4.34, 19.19], [-0.2, 3.15, 31.61], [-7.06, 0.85, 30.33], [-5.69, -0.29, 29.08], [-0.19, 3.17, 26.66], [-7.05, 0.88, 25.4], [-5.68, -0.27, 24.14], [-0.17, 3.21, 21.7], [-7.04, 0.91, 20.46], [-5.61, -0.21, 19.19], [-5.34, 1.43, 31.61], [-5.0, 3.15, 30.33], [-3.63, 2.0, 29.08], [-5.33, 1.45, 26.66], [-4.99, 3.17, 25.4], [-3.62, 2.02, 24.14], [-5.32, 1.49, 21.7], [-4.98, 3.21, 20.44], [-3.58, 2.05, 19.19]], "largest_force_eV_per_A": 0.018}, "run_times": ["structure search with the learned potential PET-MAD and D3 (111 atoms): 154 s on 16 vCPUs (AMD EPYC).", "r²SCAN+rVV10 relaxation of a slab in our DFT code, 3 runs (48 to 111 atoms): 41 to 1,469 s each on 16 vCPUs (AMD EPYC, Intel Xeon).", "r²SCAN+rVV10 single point of a slab in our DFT code (111 atoms): 768 s on 60 vCPUs (Intel Xeon).", "r²SCAN+rVV10 single point of a slab in our DFT code, 2 runs (48 to 63 atoms): 88 to 89 s each on 16 vCPUs (AMD EPYC)."]}